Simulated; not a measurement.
{"formula": "MnSc2NpO8", "space_group": "Cmmm", "property": "refractive index and optical absorption", "method": {"name": "r²SCAN by independent particles, moved to HSE06's gap, without excitons, local fields, phonons or spin–orbit coupling", "program": "dft", "known_error": "We have no test on magnets, and in our tests on 54 other crystals with direct gaps over 1.2 eV, it missed the refractive index measured below the gap by 3% on average."}, "notes": ["In a magnet one shift for all transitions is crude, and those within an ion's own shell, which colour many such crystals, are missing. With Np, spin–orbit coupling could lower the edge by anything from almost nothing to about 1.2 eV, and no value from this spectrum is corrected for that. If p, d or f levels of Np form a band edge, spin–orbit coupling mixes them, which can brighten a weak or forbidden transition, though not one that parity forbids, and can shrink the spread between polarisations. r²SCAN misplaces the f levels of Np, so the transitions from or to them are unreliable.", "Spin–orbit coupling, which is left out, splits a partly filled f shell, and may change the gap and this spectrum markedly.", "The onsets share the error of HSE06's gap. We have no test on such magnets, and in our tests on four magnetic dioxides of actinides HSE06 missed the measured gap by 0.3 eV on average.", "The remaining notes are on the crystal's structure and ground state.", "A partly filled 5f shell has several states in r²SCAN, and a calculation can end in one that is up to 0.1 eV per atom above the lowest, with another gap and another ranking of the magnetic orders.", "The ground state's moments on neptunium are the spins alone, without the orbital moments that spin–orbit coupling brings. The real moments on neptunium, and their order, may be quite different, or they may vanish.", "r²SCAN puts the filled 5f levels of neptunium too high and the empty ones too low, so the real gap may be much wider than r²SCAN's, as it was by 1.5 to 2 eV in our tests of three dioxides.", "r²SCAN can choose the wrong magnetic order, or give one to a crystal that really has none."], "caution": "Some of these results are doubtful; see the notes after them.", "values": {"refractive_index_at_long_wavelengths": 2.33, "electronic_permittivity": 5.43, "refractive_index_at_589_nm": 2.45, "refractive_index_at_589_nm_by_polarisation": {"along a": 2.49, "along b": 2.22, "along c": 2.61}, "birefringence_at_long_wavelengths": 0.333, "birefringence_at_589_nm": 0.391, "abbe_number": 14, "onset_of_direct_absorption_at_1_per_μm_eV": 3.14, "onset_above_band_gap_eV": 0.52, "onset_of_direct_absorption_at_10_per_μm_eV": 3.73, "direct_absorption_at_589_nm_per_μm": 0, "efficiency_of_an_ideal_solar_cell_0.5_μm_thick_by_direct_absorption_percent": 3.1}, "structure": {"cell": {"a": 6.586, "b": 6.815, "c": 6.303}, "sites": [["Mn", "2a", 0, 0, 0], ["Sc", "4l", 0, 0.5, 0.2322], ["Np", "2d", 0, 0, 0.5], ["O", "4g", 0.2864, 0, 0], ["O", "4h", 0.3035, 0, 0.5], ["O", "8n", 0, 0.1851, 0.2336]], "relaxed_in": "r²SCAN", "starting_structure": "a calculated one from the Alexandria database"}, "ground_state": {"method": "r²SCAN", "program": "dft", "energy_above_hull_meV_per_atom": 60, "magnetic_order": "antiferromagnetic"}, "notes_on_the_results": {"notes": ["Every transition is moved up by 1.23 eV, which makes the least direct gap 2.84 eV, as in HSE06. The band gap in HSE06 is 2.62 eV, and without phonons nothing is absorbed between the two.", "The transition across r²SCAN's least direct gap is forbidden or nearly so: its Kane energy 2|p|²/m is under 0.01 eV. The first transition at that point whose mean Kane energy is 1 eV or more lies 1.79 eV higher.", "Direct absorption that is under 1 per μm, but can still matter in a thick piece, begins at the least direct gap of 2.84 eV.", "Some polarisation reaches 1 per μm at 3.04 eV, and at 3.36 eV all of them do, a spread of 0.32 eV. By axis, it is first reached at 3.10 eV along a, 3.36 eV along b and 3.16 eV along c. In between, the strongest absorption falls back to 1.4 per μm, at 3.27 eV.", "Up to 10 eV, the mean ε₂, smoothed by 0.1 eV, has peaks of 6.8 at 4.9 eV and 5.8 at 7.2 eV.", "Sunlight (AM1.5G) offers 4.8 mA/cm² above the band gap of 2.62 eV, of which a film 500 nm thick on a mirror, with no reflection at its front, absorbs 1.5 by direct transitions. With only the radiative loss of a perfect absorber with that gap, a film's efficiency would be 3.1%.", "The order of its spins splits polarisations that the given structure makes alike, so the spread of the onsets is unsure, and the birefringence may owe something to that order."]}, "run_times": {"this_property": ["HSE06 single point with band energies, 2 runs (24 atoms, 30 k-points, bands at 10 k-points, spin-polarised): 9.4 to 11 min each on 16 vCPUs (Intel Xeon).", "PBEsol+U single point, 2 runs (24 atoms, 12 k-points, spin-polarised): 34 to 43 s each on 4 vCPUs (Intel Xeon).", "PBEsol+U search for the lowest filling of the orbitals (24 atoms, 12 k-points, spin-polarised, light settings): 72 s on 4 vCPUs (Intel Xeon).", "r²SCAN single point with independent-particle optics, 2 runs (24 atoms, 128 k-points, spin-polarised): 51 s (1 k-point for the optics, 87 empty bands) and 16 min (119 empty bands, k·p interpolation between the k-points) on 16 vCPUs (Intel Xeon).", "Together these used 10 vCPU-hours."]}}